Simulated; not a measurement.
{"formula": "Ti6FeIr", "space_group": "I4/mmm", "property": "relaxed structure and formation energy", "method": {"name": "r²SCAN", "program": "dft", "known_error": "On magnetic metals in our tests, it missed measured formation enthalpies by 0.08 eV per atom and volumes by 2% on average. Its competing phases and elements may have used any of our builds. Put on one zero, their energies agreed within 0.13 meV per atom in nine of ten, but about one magnetic run in fifty ended in another state."}, "notes": ["A learned potential took the relaxation's first steps, and DFT finished it. No distortion of lower symmetry was looked for, except any that an order of spins or orbitals brings, so the crystal may be unstable against one.", "The values with spin–orbit coupling rest on a further run, with no atom moved and the spins started along c. All the others leave it out.", "The hull is built from a list of measured and predicted phases of these elements, in the same method. Most of those were relaxed by a learned potential and then loosely by DFT, which in a few left the potential's cell as it was.", "In our tests the cohesive energies of 22 transition metals missed by 0.4 eV per atom on average, and a compound carries its elements' errors in proportion.", "The states at the Fermi level are averaged over about 0.1 eV.", "A label such as Ti1 counts that element's sites, in the structure's order.", "The formation energy is relative to ω-Ti (lower in r²SCAN than its usual form), ferromagnetic bcc Fe and fcc Ir.", "Our list of phases has no other structure of this formula, so none was compared.", "r²SCAN puts the magnetic metals Cr, Fe and Co too low in energy beside many of their compounds, so one that has been made can seem unstable, most of all where that element is among its competing phases. In our tests, the formation energies of CoSb, Co₂P, Zr₂Co, HfCo₂, FeGe, FeSi and Cr₃Si lay about 0.1 to 0.2 eV per atom above measured ones, but those of Pt's alloys with Cr or Fe (CrPt₃, FePt, FePt₃ and Fe₃Pt) lay about as far below.", "r²SCAN can give a metal moments that are too large, or that the real one lacks, and can choose the wrong order."], "caution": "Some of these results are doubtful; see the notes after them.", "values": {"formation_energy_eV_per_atom": -0.303, "energy_above_hull_meV_per_atom": 61, "cohesive_energy_eV_per_atom": 5.29, "band_gap_eV": 0.0, "states_at_fermi_level_per_eV_per_atom": 1.13, "unenhanced_sommerfeld_coefficient_mJ_per_K2_per_mol_of_atoms": 2.66, "density_g_per_cm3": 7.1, "volume_Å3_per_atom": 15.66, "magnetic_order": "antiferromagnetic", "kind_of_order_is_decided_in_this_method": true, "net_moment_μB_per_formula_unit": 0.0, "formation_energy_with_spin_orbit_eV_per_atom": -0.303, "band_gap_with_spin_orbit_eV": 0.0, "states_at_fermi_level_with_spin_orbit_per_eV_per_atom": 1.13, "dimensions_of_bonding": 3, "is_polar": false, "nearest_neighbours_Å": {"Ti–Fe": 2.64, "Ti–Ir": 2.64, "Ti–Ti": 2.82}, "neighbours": {"Ti1": "12 Ti (4 at 2.82, 4 at 2.85 and 4 at 3.06 Å)", "Ti2": "2 Fe at 2.64 Å, 2 Ir at 2.64 Å and 9 Ti at 2.82 to 3.06 Å", "Fe": "8 Ti at 2.64 Å and 4 Ir at 3.06 Å", "Ir": "8 Ti at 2.64 Å and 4 Fe at 3.06 Å"}, "lowest_mixture_of_other_formulas": [{"formula": "Ti3Ir", "space_group": "Pm-3n", "share_of_atoms": 0.5, "formation_energy_eV_per_atom": -0.614, "structure_is_from": "the Materials Project"}, {"formula": "TiFe", "space_group": "Pm-3m", "share_of_atoms": 0.25, "formation_energy_eV_per_atom": -0.228, "structure_is_from": "the Materials Project"}, {"formula": "Ti", "share_of_atoms": 0.25}], "energy_above_that_mixture_meV_per_atom": 61}, "structure": {"cell": {"a": 4.33, "c": 13.361}, "sites": [["Ti", "4e", 0, 0, 0.2482], ["Ti", "8g", 0, 0.5, 0.1129], ["Fe", "2a", 0, 0, 0], ["Ir", "2b", 0, 0, 0.5]], "relaxed_in": "r²SCAN", "before_relaxation": {"source": "a calculated one from the Alexandria database", "space_group": "I4/mmm", "cell": {"a": 4.291, "c": 13.489}, "sites": [["Ti", "4e", 0, 0, 0.249], ["Ti", "8g", 0, 0.5, 0.1137], ["Fe", "2a", 0, 0, 0], ["Ir", "2b", 0, 0, 0.5]]}}, "notes_on_the_results": {"notes": ["In its magnetic order, a distortion shifts atoms by up to 0.02 Å, which is averaged out in the structure that is given."]}, "run_times": {"relaxation_and_ground_state": ["The learned potential PET-OMat, first guess at the structure, which DFT may not use (8 atoms): 9 s on 4 vCPUs (AMD EPYC).", "r²SCAN single point, 10 runs: from 7 s (8 atoms, 243 k-points, light settings) to 39 s (16 atoms, 128 k-points, spin-polarised, light settings) on 4 vCPUs (AMD EPYC), summing to 3.3 min.", "r²SCAN single point, 9 runs (spin-polarised): from 13 s (16 atoms, 128 k-points, light settings) to 46 s (32 atoms, 200 k-points) on 16 vCPUs (AMD EPYC), summing to 4.1 min.", "r²SCAN relaxation, 5 runs (spin-polarised): from 14 s (8 atoms, 288 k-points, 4 steps) to 46 s (16 atoms, 144 k-points, 6 steps) on 16 vCPUs (AMD EPYC), summing to 2.5 min.", "r²SCAN single point, 4 runs (8 atoms, spin-polarised, light settings): from 30 s (243 k-points) to 38 s (288 k-points) on 4 vCPUs (AMD EPYC), summing to 2.3 min.", "r²SCAN single point with band energies (32 atoms, 200 k-points, bands at 75 k-points, spin-polarised): 1.9 min on 16 vCPUs (AMD EPYC).", "r²SCAN single point with density of states (32 atoms, 50 k-points, 400-point k-mesh for the density of states, spin-polarised): 47 s on 16 vCPUs (AMD EPYC).", "r²SCAN+SOC single point with density of states (32 atoms, 50 k-points, 400-point k-mesh for the density of states): 2.3 min on 16 vCPUs (AMD EPYC).", "Together these used 3.5 vCPU-hours."]}}